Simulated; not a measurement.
{"formula": "Mg3Ta6O11", "space_group": "P-3m1", "property": "large polarons", "method": {"name": "r²SCAN, by Fröhlich's model and Feynman's solution of it, from the band masses, the Born charges and the vibrations at Γ", "program": "dft", "known_error": "In our tests on six simple semiconductors and halides, the electrons' coupling lay within 20% of the value that follows from measurements in five (listed by Devreese, arXiv:cond-mat/0004497) and was half of it in CuCl (whose measured phonon we took from memory), and holes, edges of d or f bands and compounds of Pb, Bi or Po weren't tested."}, "notes": ["Spin–orbit coupling is left out. Where an edge is made of the levels of Ta, other than s levels, it can change that carrier's mass severalfold, and the other values change with the mass.", "Masses are in electron masses, at the polar phonons' energy from each band edge, and α is the Fröhlich coupling. The model leaves out short-range forces, which can trap a carrier whatever its α.", "The remaining notes are on the crystal's structure and ground state.", "With spin–orbit coupling a gap in r²SCAN is usually too narrow, so it needn't be nearer the real one than the gap without."], "caution": "Some of these results are doubtful; see the notes after them.", "values": {"electron_frohlich_coupling": 1.27, "electron_polaron_binding_meV": 97, "electron_polaron_mass_m_e": 2.0, "hole_frohlich_coupling": 1.47, "hole_polaron_binding_meV": 113, "hole_polaron_mass_m_e": 3.0, "mean_longitudinal_polar_phonon_meV": 75}, "structure": {"cell": {"a": 6.043, "c": 7.466}, "sites": [["Mg", "1a", 0, 0, 0], ["Mg", "2d", "1/3", "2/3", 0.0744], ["Ta", "6i", 0.1532, 0.8468, 0.6519], ["O", "2d", "1/3", "2/3", 0.8091], ["O", "3f", 0.5, 0, 0.5], ["O", "6i", 0.1563, 0.8437, 0.1725]], "relaxed_in": "r²SCAN", "starting_structure": "a guess, made by putting other elements into another crystal's structure, and relaxing or resizing it with learned potentials"}, "ground_state": {"method": "r²SCAN", "program": "dft", "energy_above_hull_meV_per_atom": 6, "magnetic_order": "none"}, "notes_on_the_results": {"notes": ["ε∞ is 6.27 and ε₀ is 11.9, and 1/ε∞ − 1/ε₀, as a mean over directions, is 0.0765. The longitudinal polar modes that screen most lie between 52 and 89 meV.", "Electrons, at L: the conductivity mass is 1.5, and α uses ⟨√m⟩² = 1.5. Summed over the polar modes, α is 1.27, and with a mean phonon of 75 meV the length √(ħ/2mω) is 5.8 Å. That is only a few atomic spacings, so the model's values are rough. The polaron is bound by 96.6 meV, and its mass is 2.0. With the band's anisotropy, the coupling adds to the polaron's mass, to first order, as α = 1.63 would in a round band. By direction and band, the masses run from about 0.69 to 13 or more, so one mass stands for them only roughly. The band is no ellipsoid, and by a rough estimate its warping could change the polaron's mass by a tenth to a fifth.", "Holes, at Γ: the conductivity mass is 2.3, and α uses ⟨√m⟩² = 2.0, over 2 bands. Summed over the polar modes, α is 1.47, and with a mean phonon of 75 meV the length √(ħ/2mω) is 5.1 Å. That is only a few atomic spacings, so the model's values are rough. The polaron is bound by 113 meV, and its mass is 3.0. By direction and band, the masses run from about 1.1 to 3.5 or more, so one mass stands for them only roughly.", "Each band within 0.12 eV of an edge is calculated out to 0.4 Å⁻¹ from it, and interpolated smoothly between the calculated directions. The conductivity mass is from the carriers' mean squared speed in those bands, by Boltzmann's weights. Their kT is set to two fifths of the phonons' energy, so that a parabolic band's current would be carried at that energy.", "For the coupling and the range of masses, a band is taken as a parabola in each direction, which understates α and the polaron's mass where it flattens further out. Where it doesn't reach the phonons' energy, the parabola is fitted where it comes nearest to that, and is rough. In the coupling, a split-off band counts by its Boltzmann factor at 300 K, or is left out if it's over 0.04 eV away and flat in some direction. A polaron's mass is the conductivity mass times the factor that Feynman's whole solution gives for the ellipsoid that best fits its band.", "With so narrow a calculated gap, ε∞ and a light band's mass can be far off, and the polarons' values with them.", "The remaining notes are on the crystal's structure and ground state.", "At its size, the gap in r²SCAN is typically 20 to 40% too narrow, by our tests, and can be under half the real one."]}, "run_times": {"this_property": ["r²SCAN DFPT Γ-point phonons, permittivity and Born charges with their ground state (20 atoms, 5×5×5 k-mesh, further k-points of its own for the field's response): 62 s on 16 vCPUs (AMD EPYC).", "r²SCAN single point with band energies, 2 runs (20 atoms, 5×5×5 k-mesh): 9 s (bands at 56 k-points) and 13 s (bands at 98 k-points) on 16 vCPUs (AMD EPYC).", "r²SCAN single point with band energies (20 atoms, 5×5×5 k-mesh, bands at 169 k-points): 84 s on 4 vCPUs (Intel Xeon).", "Together these used 28 vCPU-minutes."]}}